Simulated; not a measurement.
{"formula": "BiTeO4", "space_group": "C2", "property": "second-order optical susceptibility", "method": {"name": "r²SCAN perturbation theory to third order, for the electrons at low frequency with the ions held", "program": "The DFT code, with our own scripts for the figures over directions", "known_error": "In our tests on 17 crystals with gaps over 1.5 eV in r²SCAN, a main entry was typically 15% from the one measured with infrared light and at worst 3 times it, in NaNO₂, and small entries were far rougher."}, "notes": ["The response has local fields but no excitons, and keeps r²SCAN's own gap, which is about 3.3 eV on its k-mesh, though a mesh can miss the band edges.", "d is half of χ⁽²⁾, in Voigt's notation with x along a, y along b and z normal to both. Symmetry, and Kleinman's at low frequency, gives the entries that aren't listed, and all change sign in the inverted crystal.", "A powder's d is Kurtz and Perry's root mean square over orientations, which ignores phase matching. The largest d is a size, without its sign.", "Miller's ratio is the powder's d over the cube of the mean linear susceptibility.", "Where a cation has a lone pair, as Pb, Bi and Sn can, r²SCAN can greatly overstate the polar distortion, as it did in PbTiO₃ and Sn₂P₂S₆.", "The tests that give the known error had no compound of Bi.", "The values leave out spin–orbit coupling.", "The remaining notes are on the crystal's structure and ground state.", "With spin–orbit coupling a gap in r²SCAN is usually too narrow, so it needn't be nearer the real one than the gap without."], "values": {"powder_d_pm_per_V": 1.98, "largest_d_with_pump_and_harmonic_polarised_alike_pm_per_V": 3.34, "light_polarised_for_that_d": "at θ = 67° from z and φ = 136° from x", "d_pm_per_V": {"d16": 2.06, "d22": 1.4, "d14": -0.98, "d23": 0.92}, "refractive_indices_for_light_polarised": {"along b": 2.238, "along c": 2.265, "at θ = 66° from z and φ = 0° from x": 2.405}, "miller_ratio_pm_per_V": 0.025}, "structure": {"cell": {"a": 12.788, "b": 5.608, "c": 10.306, "beta": 114.56}, "sites": [["Bi", "2a", 0, 0, 0], ["Bi", "2b", 0, 0.0673, 0.5], ["Bi", "4c", 0.2251, 0.5085, 0.0986], ["Te", "4c", -0.0006, 0.552, 0.2493], ["Te", "4c", 0.2328, 0.6301, 0.6354], ["O", "4c", 0.0685, 0.767, 0.4058], ["O", "4c", 0.0784, 0.331, 0.9065], ["O", "4c", 0.1003, 0.6675, 0.1662], ["O", "4c", 0.0989, 0.3019, 0.3584], ["O", "4c", 0.1033, 0.7924, 0.874], ["O", "4c", 0.111, 0.4527, 0.6699], ["O", "4c", 0.1833, 0.9416, 0.6541], ["O", "4c", 0.1849, 0.148, 0.1585]], "relaxed_in": "r²SCAN", "starting_structure": "a calculated one from the Alexandria database"}, "ground_state": {"method": "r²SCAN", "program": "dft", "energy_above_hull_meV_per_atom": 0, "magnetic_order": "none"}, "notes_on_the_results": {"notes": ["The remaining notes are on the crystal's structure and ground state.", "Without spin–orbit coupling, a wide gap in r²SCAN of an oxide of Bi is typically within about 10% of the measured edge of absorption."]}, "run_times": {"this_property": ["r²SCAN DFPT Raman tensors and χ⁽²⁾ with their ground state (24 atoms, 18 k-points, 32-point k-mesh for the density and further k-points of its own for the field's response): 5.1 min on 16 vCPUs (AMD EPYC)."]}}